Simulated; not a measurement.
{"series": "On LaF₃(0001), a reagent hands one Cl to one La atom that has 1 already, and leaves with one of the surface's halogen atoms", "what_changes": "the reagent", "about": "These values are gathered from the members' own records, and the series may have further members that aren't given here. A pair of members is compared in the methods that have both. The methods disagree on it if two put it in opposite orders, each by more than any stated margin, and it's otherwise too close to tell if one is within that margin. Signs are counted likewise. A percentage is null where the mean size is within the margin. Agreement between methods doesn't show that they're right.", "quantities": [{"quantity": "the barrier from the lowest earlier minimum on the surface to the saddle, in eV", "methods_and_checks": ["A model of a step in thermal atomic layer etching. Materials and reagents are varied systematically, so this pair needn't be a known or workable etch. A star marks what is bound to the surface. Each gas is the one written molecule, though some would condense or form dimers, as those of Al and Ga do strongly. Plane-wave PAW DFT on slabs in the DFT code, with no zero-point terms. A learned potential proposed the structures, r²SCAN+rVV10 converged them, and any other method is a single point on those. This sort missed our check against the temperatures at which chlorosilanes begin to exchange Cl for F on fluoride powders, which tests only an order. Over 14 cases, the path's highest point over the free reagent in r²SCAN+rVV10 put 16 of 22 like pairs (73%) in the measured order, where the mark was 75% and chance gives 50%. No other reagent or sort of surface was tested. Si(CH₃)₄, which doesn't react, lay above SiCl₄ on 5 of the 5 fluorides that have both values, where the mark was 5 of 6. No single step's measured barrier was found. RPBE has no dispersion term, so can put a state that dispersion binds, as it does a large adsorbed molecule, far too high. The methods' agreement is therefore also counted without it. A search with twice the effort and another seed led DFT to a highest saddle or a product over 0.1 eV lower in 8 of 28 repeated cases (by up to 1.19 eV), and to another sort of outcome in 3. On bare oxides alone, it found a lower one in 4 of 7. "], "members": [{"member": "AlCl(CH₃)₂", "note": "F* + AlCl(CH₃)₂ → Cl* + AlF(CH₃)₂. Al goes to a bridging F that isn't bonded to that La atom. The Al–F bond is already made at the path's start, and its forming may have a barrier. The path starts after a move of one of the surface's F, whose barrier is unknown. In r²SCAN+rVV10 this path's own products lie 1.1 eV above the saddle. Once the gas had left, the ligand moved to another atom. Only a part of the step has a saddle."}, {"member": "BCl₃", "note": "F* + BCl₃ → Cl* + BFCl₂. B goes to a bridging F of the same La atom. The B–F bond forms before the path's start. Any barrier on the way into that adduct is unknown. In r²SCAN+rVV10 this path's own products lie 0.1 eV above the saddle. Its own record lists a doubt. Its saddle is very loose, or another motion's.", "r²SCAN+rVV10": 0.41, "HSE06-D3(BJ)": 0.42, "rev-vdW-DF2": 0.38, "RPBE": 0.25, "ωB97M-V": 0.44}, {"member": "SiCl₄", "note": "F* + SiCl₄ → Cl* + SiFCl₃. Si goes to a bridging F of the same La atom. Its own record lists a doubt. It counts from the gas bound at another site.", "r²SCAN+rVV10": 0.41, "HSE06-D3(BJ)": 0.41, "rev-vdW-DF2": 0.51, "RPBE": 0.84, "ωB97M-V": 0.39}, {"member": "TiCl₄", "note": "F* + TiCl₄ → Cl* + TiFCl₃. Ti goes to a bridging F of the same La atom. In r²SCAN+rVV10 this path's own products lie 0.5 eV above the saddle. Its own record lists a doubt.", "r²SCAN+rVV10": 0.44, "HSE06-D3(BJ)": 0.44, "rev-vdW-DF2": 0.49, "RPBE": 0.58, "ωB97M-V": 0.38}], "agreement": {"margin": 0.03, "all methods but RPBE": {"on_each_member's_sign": {"agree": 3, "disagree": 0}, "on_each_pair's_order": {"agree": 0, "disagree": 2, "too_close_to_tell": 1}}, "all methods": {"on_each_member's_sign": {"agree": 3, "disagree": 0}, "on_each_pair's_order": {"agree": 0, "disagree": 2, "too_close_to_tell": 1}}, "HSE06-D3(BJ) against r²SCAN+rVV10": {"on_each_member's_sign": {"agree": 3, "disagree": 0}, "on_each_pair's_order": {"agree": 0, "disagree": 0, "too_close_to_tell": 3}, "mean_difference": 0.00333, "mean_absolute_difference_as_percent_of_the_mean_size": 0.8, "mean_absolute_difference_in_changes_between_members_as_percent_of_their_mean_size": null}, "rev-vdW-DF2 against r²SCAN+rVV10": {"on_each_member's_sign": {"agree": 3, "disagree": 0}, "on_each_pair's_order": {"agree": 0, "disagree": 0, "too_close_to_tell": 3}, "mean_difference": 0.04, "mean_absolute_difference_as_percent_of_the_mean_size": 14.3, "mean_absolute_difference_in_changes_between_members_as_percent_of_their_mean_size": null}, "ωB97M-V against r²SCAN+rVV10": {"on_each_member's_sign": {"agree": 3, "disagree": 0}, "on_each_pair's_order": {"agree": 0, "disagree": 0, "too_close_to_tell": 3}, "mean_difference": -0.0167, "mean_absolute_difference_as_percent_of_the_mean_size": 8.7, "mean_absolute_difference_in_changes_between_members_as_percent_of_their_mean_size": null}, "RPBE against r²SCAN+rVV10": {"on_each_member's_sign": {"agree": 3, "disagree": 0}, "on_each_pair's_order": {"agree": 0, "disagree": 0, "too_close_to_tell": 3}, "mean_difference": 0.137, "mean_absolute_difference_as_percent_of_the_mean_size": 57.9, "mean_absolute_difference_in_changes_between_members_as_percent_of_their_mean_size": null}}}, {"quantity": "the largest rise on the whole way from the reactants to the products, any desorption included, in eV", "methods_and_checks": ["A model of a step in thermal atomic layer etching. Materials and reagents are varied systematically, so this pair needn't be a known or workable etch. A star marks what is bound to the surface. Each gas is the one written molecule, though some would condense or form dimers, as those of Al and Ga do strongly. Plane-wave PAW DFT on slabs in the DFT code, with no zero-point terms. A learned potential proposed the structures, r²SCAN+rVV10 converged them, and any other method is a single point on those. This sort missed our check against the temperatures at which chlorosilanes begin to exchange Cl for F on fluoride powders, which tests only an order. Over 14 cases, the path's highest point over the free reagent in r²SCAN+rVV10 put 16 of 22 like pairs (73%) in the measured order, where the mark was 75% and chance gives 50%. No other reagent or sort of surface was tested. Si(CH₃)₄, which doesn't react, lay above SiCl₄ on 5 of the 5 fluorides that have both values, where the mark was 5 of 6. No single step's measured barrier was found. RPBE has no dispersion term, so can put a state that dispersion binds, as it does a large adsorbed molecule, far too high. The methods' agreement is therefore also counted without it. A search with twice the effort and another seed led DFT to a highest saddle or a product over 0.1 eV lower in 8 of 28 repeated cases (by up to 1.19 eV), and to another sort of outcome in 3. On bare oxides alone, it found a lower one in 4 of 7. "], "members": [{"member": "AlCl(CH₃)₂", "note": "F* + AlCl(CH₃)₂ → Cl* + AlF(CH₃)₂. Al goes to a bridging F that isn't bonded to that La atom. The Al–F bond is already made at the path's start, and its forming may have a barrier. The path starts after a move of one of the surface's F, whose barrier is unknown. In r²SCAN+rVV10 this path's own products lie 1.1 eV above the saddle. Once the gas had left, the ligand moved to another atom. Only a part of the step has a saddle, so this path may rise further. In r²SCAN+rVV10 it is the leaving molecule's desorption (with any later settling of the surface), after the exchange, from the most strongly bound state that a separate search found, into which no path was calculated. Along the path alone it's 1.50 eV. Its own record lists a doubt.", "r²SCAN+rVV10": 1.96, "HSE06-D3(BJ)": 1.97, "rev-vdW-DF2": 1.64, "RPBE": 0.73, "ωB97M-V": 1.92}, {"member": "BCl₃", "note": "F* + BCl₃ → Cl* + BFCl₂. B goes to a bridging F of the same La atom. The B–F bond forms before the path's start. Any barrier on the way into that adduct is unknown. In r²SCAN+rVV10 this path's own products lie 0.1 eV above the saddle. In r²SCAN+rVV10 it is the leaving molecule's desorption (with any later settling of the surface), after the exchange, from the most strongly bound state that a separate search found, into which no path was calculated. Along the path alone it's 0.53 eV. Its own record lists a doubt.", "r²SCAN+rVV10": 1.27, "HSE06-D3(BJ)": 1.31, "rev-vdW-DF2": 1.02, "RPBE": 0.25, "ωB97M-V": 1.3}, {"member": "SiCl₄", "note": "F* + SiCl₄ → Cl* + SiFCl₃. Si goes to a bridging F of the same La atom. Its rise runs up to a product that has a lower form."}, {"member": "TiCl₄", "note": "F* + TiCl₄ → Cl* + TiFCl₃. Ti goes to a bridging F of the same La atom. In r²SCAN+rVV10 this path's own products lie 0.5 eV above the saddle. Its own record lists a doubt.", "r²SCAN+rVV10": 1.26, "HSE06-D3(BJ)": 1.38, "rev-vdW-DF2": 0.94, "RPBE": 0.77, "ωB97M-V": 1.29}], "agreement": {"margin": 0.03, "all methods but RPBE": {"on_each_member's_sign": {"agree": 3, "disagree": 0}, "on_each_pair's_order": {"agree": 2, "disagree": 1}}, "all methods": {"on_each_member's_sign": {"agree": 3, "disagree": 0}, "on_each_pair's_order": {"agree": 1, "disagree": 2}}, "HSE06-D3(BJ) against r²SCAN+rVV10": {"on_each_member's_sign": {"agree": 3, "disagree": 0}, "on_each_pair's_order": {"agree": 2, "disagree": 0, "too_close_to_tell": 1}, "mean_difference": 0.0567, "mean_absolute_difference_as_percent_of_the_mean_size": 3.8, "mean_absolute_difference_in_changes_between_members_as_percent_of_their_mean_size": 15.7}, "rev-vdW-DF2 against r²SCAN+rVV10": {"on_each_member's_sign": {"agree": 3, "disagree": 0}, "on_each_pair's_order": {"agree": 2, "disagree": 0, "too_close_to_tell": 1}, "mean_difference": -0.297, "mean_absolute_difference_as_percent_of_the_mean_size": 19.8, "mean_absolute_difference_in_changes_between_members_as_percent_of_their_mean_size": 10.0}, "ωB97M-V against r²SCAN+rVV10": {"on_each_member's_sign": {"agree": 3, "disagree": 0}, "on_each_pair's_order": {"agree": 2, "disagree": 0, "too_close_to_tell": 1}, "mean_difference": 0.00667, "mean_absolute_difference_as_percent_of_the_mean_size": 2.2, "mean_absolute_difference_in_changes_between_members_as_percent_of_their_mean_size": 10.0}, "RPBE against r²SCAN+rVV10": {"on_each_member's_sign": {"agree": 3, "disagree": 0}, "on_each_pair's_order": {"agree": 1, "disagree": 1, "too_close_to_tell": 1}, "mean_difference": -0.913, "mean_absolute_difference_as_percent_of_the_mean_size": 61.0, "mean_absolute_difference_in_changes_between_members_as_percent_of_their_mean_size": 105.7}}}, {"quantity": "the saddle's energy from the gas, in eV", "methods_and_checks": ["A model of a step in thermal atomic layer etching. Materials and reagents are varied systematically, so this pair needn't be a known or workable etch. A star marks what is bound to the surface. Each gas is the one written molecule, though some would condense or form dimers, as those of Al and Ga do strongly. Plane-wave PAW DFT on slabs in the DFT code, with no zero-point terms. A learned potential proposed the structures, r²SCAN+rVV10 converged them, and any other method is a single point on those. This sort missed our check against the temperatures at which chlorosilanes begin to exchange Cl for F on fluoride powders, which tests only an order. Over 14 cases, the path's highest point over the free reagent in r²SCAN+rVV10 put 16 of 22 like pairs (73%) in the measured order, where the mark was 75% and chance gives 50%. No other reagent or sort of surface was tested. Si(CH₃)₄, which doesn't react, lay above SiCl₄ on 5 of the 5 fluorides that have both values, where the mark was 5 of 6. No single step's measured barrier was found. RPBE has no dispersion term, so can put a state that dispersion binds, as it does a large adsorbed molecule, far too high. The methods' agreement is therefore also counted without it. A search with twice the effort and another seed led DFT to a highest saddle or a product over 0.1 eV lower in 8 of 28 repeated cases (by up to 1.19 eV), and to another sort of outcome in 3. On bare oxides alone, it found a lower one in 4 of 7. "], "members": [{"member": "AlCl(CH₃)₂", "note": "F* + AlCl(CH₃)₂ → Cl* + AlF(CH₃)₂. Al goes to a bridging F that isn't bonded to that La atom. The Al–F bond is already made at the path's start, and its forming may have a barrier. The path starts after a move of one of the surface's F, whose barrier is unknown. In r²SCAN+rVV10 this path's own products lie 1.1 eV above the saddle. Once the gas had left, the ligand moved to another atom. Only a part of the step has a saddle."}, {"member": "BCl₃", "note": "F* + BCl₃ → Cl* + BFCl₂. B goes to a bridging F of the same La atom. The B–F bond forms before the path's start. Any barrier on the way into that adduct is unknown. In r²SCAN+rVV10 this path's own products lie 0.1 eV above the saddle. Its own record lists a doubt. Its saddle is very loose, or another motion's.", "r²SCAN+rVV10": -0.86, "HSE06-D3(BJ)": -0.97, "rev-vdW-DF2": -0.65, "RPBE": 0.2, "ωB97M-V": -0.9}, {"member": "SiCl₄", "note": "F* + SiCl₄ → Cl* + SiFCl₃. Si goes to a bridging F of the same La atom. Its own record lists a doubt.", "r²SCAN+rVV10": -0.24, "HSE06-D3(BJ)": -0.35, "rev-vdW-DF2": 0.0, "RPBE": 1.21, "ωB97M-V": -0.29}, {"member": "TiCl₄", "note": "F* + TiCl₄ → Cl* + TiFCl₃. Ti goes to a bridging F of the same La atom. In r²SCAN+rVV10 this path's own products lie 0.5 eV above the saddle. Its own record lists a doubt.", "r²SCAN+rVV10": -0.84, "HSE06-D3(BJ)": -0.98, "rev-vdW-DF2": -0.48, "RPBE": 0.77, "ωB97M-V": -0.92}], "agreement": {"margin": 0.03, "all methods but RPBE": {"on_each_member's_sign": {"agree": 2, "disagree": 0, "too_close_to_tell": 1}, "on_each_pair's_order": {"agree": 2, "disagree": 0, "too_close_to_tell": 1}}, "all methods": {"on_each_member's_sign": {"agree": 0, "disagree": 3}, "on_each_pair's_order": {"agree": 2, "disagree": 0, "too_close_to_tell": 1}}, "HSE06-D3(BJ) against r²SCAN+rVV10": {"on_each_member's_sign": {"agree": 3, "disagree": 0}, "on_each_pair's_order": {"agree": 2, "disagree": 0, "too_close_to_tell": 1}, "mean_difference": -0.12, "mean_absolute_difference_as_percent_of_the_mean_size": 18.6, "mean_absolute_difference_in_changes_between_members_as_percent_of_their_mean_size": 4.8}, "rev-vdW-DF2 against r²SCAN+rVV10": {"on_each_member's_sign": {"agree": 2, "disagree": 0, "too_close_to_tell": 1}, "on_each_pair's_order": {"agree": 2, "disagree": 0, "too_close_to_tell": 1}, "mean_difference": 0.27, "mean_absolute_difference_as_percent_of_the_mean_size": 41.8, "mean_absolute_difference_in_changes_between_members_as_percent_of_their_mean_size": 24.2}, "ωB97M-V against r²SCAN+rVV10": {"on_each_member's_sign": {"agree": 3, "disagree": 0}, "on_each_pair's_order": {"agree": 2, "disagree": 0, "too_close_to_tell": 1}, "mean_difference": -0.0567, "mean_absolute_difference_as_percent_of_the_mean_size": 8.8, "mean_absolute_difference_in_changes_between_members_as_percent_of_their_mean_size": 6.5}, "RPBE against r²SCAN+rVV10": {"on_each_member's_sign": {"agree": 0, "disagree": 3}, "on_each_pair's_order": {"agree": 2, "disagree": 0, "too_close_to_tell": 1}, "mean_difference": 1.37, "mean_absolute_difference_as_percent_of_the_mean_size": 212.4, "mean_absolute_difference_in_changes_between_members_as_percent_of_their_mean_size": 88.7}}}, {"quantity": "the adsorption energy, in eV", "methods_and_checks": ["A model of a step in thermal atomic layer etching. Materials and reagents are varied systematically, so this pair needn't be a known or workable etch. A star marks what is bound to the surface. Each gas is the one written molecule, though some would condense or form dimers, as those of Al and Ga do strongly. Plane-wave PAW DFT on slabs in the DFT code, with no zero-point terms. A learned potential proposed the structures, r²SCAN+rVV10 converged them, and any other method is a single point on those. This sort missed our check against the temperatures at which chlorosilanes begin to exchange Cl for F on fluoride powders, which tests only an order. Over 14 cases, the path's highest point over the free reagent in r²SCAN+rVV10 put 16 of 22 like pairs (73%) in the measured order, where the mark was 75% and chance gives 50%. No other reagent or sort of surface was tested. Si(CH₃)₄, which doesn't react, lay above SiCl₄ on 5 of the 5 fluorides that have both values, where the mark was 5 of 6. No single step's measured barrier was found. RPBE has no dispersion term, so can put a state that dispersion binds, as it does a large adsorbed molecule, far too high. The methods' agreement is therefore also counted without it. A search with twice the effort and another seed led DFT to a highest saddle or a product over 0.1 eV lower in 8 of 28 repeated cases (by up to 1.19 eV), and to another sort of outcome in 3. On bare oxides alone, it found a lower one in 4 of 7. "], "members": [{"member": "AlCl(CH₃)₂", "note": "F* + AlCl(CH₃)₂ → Cl* + AlF(CH₃)₂. The gas is bound as an adduct, by its Al to the surface's F. Once the gas had left, the ligand moved to another atom. Its own record lists a doubt.", "r²SCAN+rVV10": -1.85, "HSE06-D3(BJ)": -1.96, "rev-vdW-DF2": -1.57, "RPBE": -0.62, "ωB97M-V": -1.85}, {"member": "BCl₃", "note": "F* + BCl₃ → Cl* + BFCl₂. The gas is bound as an adduct, by its B to the surface's F. Its own record lists a doubt.", "r²SCAN+rVV10": -1.27, "HSE06-D3(BJ)": -1.39, "rev-vdW-DF2": -1.03, "RPBE": -0.05, "ωB97M-V": -1.34}, {"member": "SiCl₄", "note": "F* + SiCl₄ → Cl* + SiFCl₃. Its own record lists a doubt.", "r²SCAN+rVV10": -0.65, "HSE06-D3(BJ)": -0.76, "rev-vdW-DF2": -0.51, "RPBE": 0.37, "ωB97M-V": -0.68}, {"member": "TiCl₄", "note": "F* + TiCl₄ → Cl* + TiFCl₃. The gas is bound as an adduct, by its Ti to the surface's F. Its own record lists a doubt.", "r²SCAN+rVV10": -1.28, "HSE06-D3(BJ)": -1.42, "rev-vdW-DF2": -0.97, "RPBE": 0.19, "ωB97M-V": -1.3}], "agreement": {"margin": 0.03, "all methods but RPBE": {"on_each_member's_sign": {"agree": 4, "disagree": 0}, "on_each_pair's_order": {"agree": 5, "disagree": 0, "too_close_to_tell": 1}}, "all methods": {"on_each_member's_sign": {"agree": 2, "disagree": 2}, "on_each_pair's_order": {"agree": 5, "disagree": 0, "too_close_to_tell": 1}}, "HSE06-D3(BJ) against r²SCAN+rVV10": {"on_each_member's_sign": {"agree": 4, "disagree": 0}, "on_each_pair's_order": {"agree": 5, "disagree": 0, "too_close_to_tell": 1}, "mean_difference": -0.12, "mean_absolute_difference_as_percent_of_the_mean_size": 9.5, "mean_absolute_difference_in_changes_between_members_as_percent_of_their_mean_size": 2.8}, "rev-vdW-DF2 against r²SCAN+rVV10": {"on_each_member's_sign": {"agree": 4, "disagree": 0}, "on_each_pair's_order": {"agree": 5, "disagree": 0, "too_close_to_tell": 1}, "mean_difference": 0.243, "mean_absolute_difference_as_percent_of_the_mean_size": 19.2, "mean_absolute_difference_in_changes_between_members_as_percent_of_their_mean_size": 15.2}, "ωB97M-V against r²SCAN+rVV10": {"on_each_member's_sign": {"agree": 4, "disagree": 0}, "on_each_pair's_order": {"agree": 5, "disagree": 0, "too_close_to_tell": 1}, "mean_difference": -0.03, "mean_absolute_difference_as_percent_of_the_mean_size": 2.4, "mean_absolute_difference_in_changes_between_members_as_percent_of_their_mean_size": 6.1}, "RPBE against r²SCAN+rVV10": {"on_each_member's_sign": {"agree": 2, "disagree": 2}, "on_each_pair's_order": {"agree": 5, "disagree": 0, "too_close_to_tell": 1}, "mean_difference": 1.23, "mean_absolute_difference_as_percent_of_the_mean_size": 97.8, "mean_absolute_difference_in_changes_between_members_as_percent_of_their_mean_size": 37.7}}}, {"quantity": "the reaction energy, in eV", "methods_and_checks": ["A model of a step in thermal atomic layer etching. Materials and reagents are varied systematically, so this pair needn't be a known or workable etch. A star marks what is bound to the surface. Each gas is the one written molecule, though some would condense or form dimers, as those of Al and Ga do strongly. Plane-wave PAW DFT on slabs in the DFT code, with no zero-point terms. A learned potential proposed the structures, r²SCAN+rVV10 converged them, and any other method is a single point on those. This sort missed our check against the temperatures at which chlorosilanes begin to exchange Cl for F on fluoride powders, which tests only an order. Over 14 cases, the path's highest point over the free reagent in r²SCAN+rVV10 put 16 of 22 like pairs (73%) in the measured order, where the mark was 75% and chance gives 50%. No other reagent or sort of surface was tested. Si(CH₃)₄, which doesn't react, lay above SiCl₄ on 5 of the 5 fluorides that have both values, where the mark was 5 of 6. No single step's measured barrier was found. RPBE has no dispersion term, so can put a state that dispersion binds, as it does a large adsorbed molecule, far too high. The methods' agreement is therefore also counted without it. A search with twice the effort and another seed led DFT to a highest saddle or a product over 0.1 eV lower in 8 of 28 repeated cases (by up to 1.19 eV), and to another sort of outcome in 3. On bare oxides alone, it found a lower one in 4 of 7. "], "members": [{"member": "AlCl(CH₃)₂", "note": "F* + AlCl(CH₃)₂ → Cl* + AlF(CH₃)₂. Once the gas had left, the ligand moved to another atom. Its own record lists a doubt.", "r²SCAN+rVV10": -0.35, "HSE06-D3(BJ)": -0.43, "rev-vdW-DF2": -0.33, "RPBE": -0.13, "ωB97M-V": -0.41}, {"member": "BCl₃", "note": "F* + BCl₃ → Cl* + BFCl₂. Its own record lists a doubt.", "r²SCAN+rVV10": -0.74, "HSE06-D3(BJ)": -0.82, "rev-vdW-DF2": -0.63, "RPBE": -0.43, "ωB97M-V": -0.78}, {"member": "SiCl₄", "note": "F* + SiCl₄ → Cl* + SiFCl₃. The forms with several ligands are from one search alone. The surface after is in the lowest form that was found with the ligand on that atom, and not the path's own. Its own record lists a doubt.", "r²SCAN+rVV10": -0.68, "rev-vdW-DF2": -0.56, "RPBE": -0.35, "HSE06-D3(BJ)": -0.72, "ωB97M-V": -0.69}, {"member": "TiCl₄", "note": "F* + TiCl₄ → Cl* + TiFCl₃. Its own record lists a doubt.", "r²SCAN+rVV10": -0.35, "HSE06-D3(BJ)": -0.43, "rev-vdW-DF2": -0.28, "RPBE": -0.14, "ωB97M-V": -0.41}], "agreement": {"margin": 0.03, "all methods but RPBE": {"on_each_member's_sign": {"agree": 4, "disagree": 0}, "on_each_pair's_order": {"agree": 5, "disagree": 0, "too_close_to_tell": 1}}, "all methods": {"on_each_member's_sign": {"agree": 4, "disagree": 0}, "on_each_pair's_order": {"agree": 5, "disagree": 0, "too_close_to_tell": 1}}, "HSE06-D3(BJ) against r²SCAN+rVV10": {"on_each_member's_sign": {"agree": 4, "disagree": 0}, "on_each_pair's_order": {"agree": 5, "disagree": 0, "too_close_to_tell": 1}, "mean_difference": -0.07, "mean_absolute_difference_as_percent_of_the_mean_size": 13.2, "mean_absolute_difference_in_changes_between_members_as_percent_of_their_mean_size": 8.0}, "rev-vdW-DF2 against r²SCAN+rVV10": {"on_each_member's_sign": {"agree": 4, "disagree": 0}, "on_each_pair's_order": {"agree": 5, "disagree": 0, "too_close_to_tell": 1}, "mean_difference": 0.08, "mean_absolute_difference_as_percent_of_the_mean_size": 15.1, "mean_absolute_difference_in_changes_between_members_as_percent_of_their_mean_size": 22.7}, "ωB97M-V against r²SCAN+rVV10": {"on_each_member's_sign": {"agree": 4, "disagree": 0}, "on_each_pair's_order": {"agree": 5, "disagree": 0, "too_close_to_tell": 1}, "mean_difference": -0.0425, "mean_absolute_difference_as_percent_of_the_mean_size": 8.0, "mean_absolute_difference_in_changes_between_members_as_percent_of_their_mean_size": 11.3}, "RPBE against r²SCAN+rVV10": {"on_each_member's_sign": {"agree": 4, "disagree": 0}, "on_each_pair's_order": {"agree": 5, "disagree": 0, "too_close_to_tell": 1}, "mean_difference": 0.268, "mean_absolute_difference_as_percent_of_the_mean_size": 50.5, "mean_absolute_difference_in_changes_between_members_as_percent_of_their_mean_size": 30.0}}}]}